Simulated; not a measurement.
{"formula": "Au4Sn5Bi", "space_group": "Immm", "property": "Mössbauer parameters", "of": {"nucleus": "119Sn"}, "method": {"name": "r²SCAN", "program": "dft", "known_error": "In our tests its isomer shifts missed 27 measured ones by 0.12 mm/s on average, and its splittings were typically a quarter off, and too large for tin(II)."}, "notes": ["The parameters are for atoms at rest. Velocities are for the γ ray of 23.87 keV. The splitting has the sign of eQVzz, for the excited level's tabulated quadrupole moment Q of −132 mb (Stone, IAEA, INDC(NDS)-0833, 2021). A site's number counts its element's sites in the structure's order.", "The hyperfine field rests on the calculated magnetic order, leaves out its orbital and dipolar parts, and isn't given as a value. At Sb in Pd₂MnSb it was 15% too large (Phys. Rev. C 13, OSTI 7362589).", "The isomer shift is against CaSnO₃ or SnO₂, from the density at the nucleus by a straight line that is fitted to the measured shifts of 27 sites. How well it ranks similar crystals hasn't been tested.", "Spin–orbit coupling is left out, which can move the gradients at and beside Au, Sn and Bi. In our tests it moved some heavy elements' by next to nothing, and Bi's in Bi₂Se₃ by over half.", "The gradients are those of the magnetic state, whose order, uneven filling of the orbitals or slight distortion can give a site a gradient or an asymmetry that the structure's symmetry forbids.", "Where the asymmetry is near 1, the signs and Vzz's axis say little.", "A range runs over a site's atoms, which the magnetic state makes differ."], "caution": "The crystal's structure or ground state is in some doubt; see the notes after the results.", "structure": {"cell": {"a": 4.413, "b": 7.51, "c": 15.747}, "sites": [["Au", "4g", 0, 0.2563, 0], ["Au", "4i", 0, 0, 0.2915], ["Sn", "2c", 0.5, 0.5, 0], ["Sn", "8l", 0, 0.2812, 0.1733], ["Bi", "2b", 0, 0.5, 0.5]], "relaxed_in": "r²SCAN", "starting_structure": "a calculated one from the Alexandria database"}, "values": {"sites": {"Sn1": {"isomer_shift_mm_per_s": 2.72, "quadrupole_splitting_mm_per_s": -1.62, "Vzz_1e21_V_per_m2": 18.6, "asymmetry": 0.55, "Vzz_axis": "along c", "contact_hyperfine_field_T": null}, "Sn2": {"isomer_shift_mm_per_s": 2.39, "quadrupole_splitting_mm_per_s": 0.14, "Vzz_1e21_V_per_m2": {"from": -1.59, "to": -1.5}, "asymmetry": {"from": 0.77, "to": 0.96}, "contact_hyperfine_field_T": null}}, "mean_isomer_shift_mm_per_s": 2.46}, "ground_state": {"method": "r²SCAN", "program": "dft", "energy_above_hull_meV_per_atom": 97, "magnetic_order": "antiferromagnetic"}, "notes_on_the_results": {"notes": ["At Sn1 the calculation gives a contact hyperfine field of zero.", "At Sn2, a coarser mesh of k-points changes the quadrupole splitting by 0.01 mm/s.", "At Sn2 the calculation gives a contact hyperfine field of size 13.0 to 14.1 T.", "By Löwdin's projections, Sn1's valence shell holds 1.78 s and 2.46 p electrons, of which the p orbital along the axis of Vzz holds 0.69 electrons, and the two across it 0.88 each on average; Sn2's valence shell holds 1.67 s and 2.57 p electrons, of which the p orbital along the axis of Vzz holds 0.86 electrons, and the two across it 0.85 each on average. These counts move charge from anions to cations, so they compare only between sites with like neighbours, and to about 0.03 electron. In our tests an imbalance of under 0.2 electron followed the gradient poorly. In a few test crystals an s electron was worth about +3.6 mm/s of shift, and a p electron −0.4.", "The remaining notes are on the crystal's structure and ground state.", "The crystal's relaxation began in space group C2/m with 10 atoms in the primitive cell, and ended within 0.03 Å of the higher symmetry of space group Immm.", "DFT often gives a metal weak moments that the real one lacks, so this one's may not be real.", "The moments vanish in a run with spin–orbit coupling, so the magnetic order that is given may exist only without it."]}, "run_times": {"this_property": ["r²SCAN single point with electric field gradients, 2 runs (20 atoms, spin-polarised): 2.5 min (225 k-points) and 3.3 min (432 k-points) on 16 vCPUs (Intel Xeon).", "r²SCAN single point (20 atoms, 216 k-points, spin-polarised): 3.5 min on 16 vCPUs (Intel Xeon).", "Together these used 2.5 vCPU-hours."]}}